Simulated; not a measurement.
{"formula": "Nb2C", "space_group": "Pnnm", "property": "plasma frequency and Fermi velocity", "method": {"name": "r²SCAN", "program": "The DFT code and BoltzTraP2 26.3.1", "known_error": "In our tests on 28 metals, its plasma frequencies missed the measured ones by 13% in the median and were mostly too high, most of all in the magnets Fe and FeSn, at 1.7 and 2.6 times the measured."}, "notes": ["BoltzTraP2 interpolated the bands from 1001 irreducible k-points. The sums over the Fermi surface are at 300 K, without spin–orbit coupling. The plasma frequency is Drude's, unscreened. All electrons are taken to have one mean free path λ, which isn't calculated. Correlations that make electrons heavier are left out."], "caution": "The crystal's structure or ground state is in some doubt; see the notes after the results.", "values": {"plasma_frequency_eV": 3.84, "rms_fermi_velocity_1e5_m_per_s": 4.49, "resistivity_times_mean_free_path_1e-16_ohm_m2": 15.7, "lowest_plasma_frequency_eV": 3.71, "highest_plasma_frequency_eV": 3.93, "resistivity_times_mean_free_path_along_best_axis_1e-16_ohm_m2": 14.6, "resistivity_times_mean_free_path_along_worst_axis_1e-16_ohm_m2": 16.8}, "structure": {"cell": {"a": 4.936, "b": 5.529, "c": 3.079}, "sites": [["Nb", "4g", 0.2419, 0.3466, 0], ["C", "2a", 0, 0, 0]], "relaxed_in": "r²SCAN", "starting_structure": "a calculated one from the Open Quantum Materials Database"}, "ground_state": {"method": "r²SCAN", "program": "dft", "energy_above_hull_meV_per_atom": 11, "magnetic_order": "none"}, "notes_on_the_results": {"notes": ["The plasma frequency is 3.93 eV along b, 3.86 along a and 3.71 along c, with a root mean square of 3.84. On their own k-mesh, these sums have 0.39 states per eV and atom at the Fermi level.", "The resistivity times λ is 14.6 × 10⁻¹⁶ Ω m² along b, 15.9 along c and 16.8 along a, with a harmonic mean of 15.7.", "The remaining notes are on the crystal's structure and ground state.", "The crystal lies 11 meV per atom above another structure of this formula, one from the Materials Project in space group Pnma."]}, "run_times": {"this_property": ["r²SCAN single point with band energies, 3 runs (6 atoms, 540 k-points): from 15 s (bands at 156 k-points) to 19 s (bands at 320 k-points) on 4 vCPUs (AMD EPYC), summing to 50 s.", "r²SCAN single point with band energies, 2 runs (6 atoms, 540 k-points): 6 s (bands at 400 k-points) and 7 s (bands at 1,001 k-points) on 16 vCPUs (AMD EPYC).", "BoltzTraP2, band interpolation and Boltzmann transport, 3 runs (6 atoms, 5 bands): from 7 s (156 irreducible k-points) to 9 s (1,001 irreducible k-points) on 4 vCPUs (AMD EPYC), summing to 23 s.", "Together these used 8.3 vCPU-minutes."]}}